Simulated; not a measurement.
{"formula": "CoFeF4", "space_group": "Pnc2", "property": "refractive index and optical absorption", "method": {"name": "r²SCAN+U by independent particles, moved to HSE06's gap, without excitons, local fields, phonons or spin–orbit coupling", "program": "dft", "known_error": "We have no test on magnets, and in our tests on 54 other crystals with direct gaps over 1.2 eV, it missed the refractive index measured below the gap by 3% on average."}, "notes": ["In a magnet one shift for all transitions is crude, and those within an ion's own shell, which colour many such crystals, are missing.", "The onsets share the error of HSE06's gap. In our tests on 44 magnetic insulators of 3d metals, HSE06 missed the measured gap, mostly an edge of absorption, by 0.7 eV on average, and was usually too wide.", "The remaining notes are on the crystal's structure and ground state.", "In our tests on five chlorides and bromides, the gap in r²SCAN with a U was up to 1.5 eV too narrow. We have tested no fluoride, whose gap may be several eV too narrow.", "r²SCAN+U can choose the wrong magnetic order, or give one to a crystal that really has none."], "caution": "Some of these results are doubtful; see the notes after them.", "structure": {"cell": {"a": 5.374, "b": 4.664, "c": 5.694}, "sites": [["Co", "2a", 0, 0, 0], ["Fe", "2b", 0.5, 0, 0.3009], ["F", "4c", 0.1635, 0.2331, 0.2651], ["F", "4c", 0.329, 0.7258, 0.5271]], "relaxed_in": "r²SCAN+U (U = 2.3 eV on Co and 2.5 eV on Fe)", "starting_structure": "a calculated one from the Alexandria database"}, "values": {"refractive_index_at_long_wavelengths": 1.55, "electronic_permittivity": 2.39, "refractive_index_at_589_nm": 1.56, "refractive_index_at_589_nm_by_polarisation": {"along a": 1.57, "along b": 1.54, "along c": 1.57}, "birefringence_at_long_wavelengths": 0.024, "birefringence_at_589_nm": 0.025, "abbe_number": 59, "onset_of_direct_absorption_at_1_per_μm_eV": 3.62, "onset_above_band_gap_eV": 0.03, "onset_of_direct_absorption_at_10_per_μm_eV": 6.7, "direct_absorption_at_589_nm_per_μm": 0, "efficiency_of_an_ideal_solar_cell_0.5_μm_thick_by_direct_absorption_percent": 0.4}, "ground_state": {"method": "r²SCAN+U", "program": "dft", "energy_above_hull_meV_per_atom": 21, "magnetic_order": "antiferromagnetic"}, "notes_on_the_results": {"notes": ["Every transition is moved up by 0.92 eV, which makes the least direct gap 3.59 eV, as in HSE06. That is also its band gap.", "The transition across r²SCAN+U's least direct gap, at Γ, is forbidden or nearly so: its Kane energy 2|p|²/m is under 0.01 eV. No transition at that point up to 3.0 eV higher has a mean Kane energy of 1 eV.", "Some polarisation reaches 1 per μm at 3.59 eV, but from 3.74 to 4.69 eV none does, and only at 5.69 eV do they all. By axis, it is first reached at 3.59 eV along a, 5.61 eV along b and 3.65 eV along c. In between, the strongest absorption falls back to 0.00 per μm, at 3.80 eV.", "Up to 11 eV, the mean ε₂, smoothed by 0.1 eV, has peaks of 0.94 at 7.4 eV and 1.9 at 10.1 eV.", "A weaker band lies below the main absorption, and the onset at 1 per μm may be either's.", "The remaining notes are on the crystal's structure and ground state.", "Another structure of this formula, one built by analogy with a form of NaMnF₄, in space group P2_1/c, lies 20 meV per atom below the crystal."]}, "run_times": {"this_property": ["HSE06 single point with band energies (12 atoms, 54 k-points, bands at 6 k-points, spin-polarised): 32 s on 16 vCPUs (AMD EPYC).", "r²SCAN+U single point with independent-particle optics (12 atoms, 256 k-points, 114 bands, k·p interpolation between the k-points, spin-polarised): 66 s on 16 vCPUs (AMD EPYC).", "r²SCAN+U single point with independent-particle optics (12 atoms, 256 k-points, 1 k-point for the optics, 39 empty bands, spin-polarised): 81 s on 16 vCPUs (AMD EPYC).", "Together these used 48 vCPU-minutes."]}}